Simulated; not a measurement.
{"formula": "Pd8PtAu3", "space_group": "P-1", "property": "electric field gradients and quadrupole couplings", "method": {"name": "r²SCAN", "program": "our DFT code", "known_error": "These runs use our DFT code's usual PAW data, as the ground state did."}, "notes": ["The gradients are for atoms at rest. Vzz is the tensor's principal value of largest size. A coupling is the size of eQVzz/h, for the isotope's tabulated quadrupole moment Q (Stone, IAEA, INDC(NDS)-0833, 2021). A site's number counts its element's sites in the structure's order.", "Spin–orbit coupling is left out, which can move the gradients at and beside Pt and Au. In our tests it moved some heavy elements' by next to nothing, and Bi's in Bi₂Se₃ by over half.", "We haven't compared a gradient at Pt with measurement, so the known error doesn't cover it.", "The gradients are those of the magnetic state, whose order, uneven filling of the orbitals or slight distortion can give a site a gradient or an asymmetry that the structure's symmetry forbids. Where it makes a site's atoms differ, the largest is given. An NQR line leaves out the hyperfine field of that order, which would split it."], "caution": "Some of these results are doubtful; see the notes after them.", "values": {"sites": {"Pd1": {"Vzz_1e21_V_per_m2": 1.66, "asymmetry": 0.49, "isotope": "105Pd", "quadrupole_coupling_size_MHz": 26.5, "highest_NQR_line_MHz": 7.62}, "Pd2": {"Vzz_1e21_V_per_m2": 1.92, "asymmetry": 0.14, "isotope": "105Pd", "quadrupole_coupling_size_MHz": 30.7, "highest_NQR_line_MHz": 9.18}, "Pd3": {"Vzz_1e21_V_per_m2": 1.31, "asymmetry": 0.3, "isotope": "105Pd", "quadrupole_coupling_size_MHz": 20.9, "highest_NQR_line_MHz": 6.15}, "Pd4": {"Vzz_1e21_V_per_m2": 2.19, "asymmetry": 0.34, "isotope": "105Pd", "quadrupole_coupling_size_MHz": 34.9, "highest_NQR_line_MHz": 10.3}, "Pt": {"Vzz_1e21_V_per_m2": -5.6, "asymmetry": 0.07}, "Au1": {"Vzz_1e21_V_per_m2": -0.89, "asymmetry": 0.27, "Vzz_axis": "towards a neighbouring Au", "isotope": "197Au", "quadrupole_coupling_size_MHz": 11.8, "highest_NQR_line_MHz": 5.99}, "Au2": {"Vzz_1e21_V_per_m2": -1.75, "asymmetry": 0.24, "Vzz_axis": "along its bonds to Au and Pt", "isotope": "197Au", "quadrupole_coupling_size_MHz": 23.2, "highest_NQR_line_MHz": 11.7}}}, "structure": {"cell": {"a": 4.855, "b": 4.852, "c": 8.413, "alpha": 89.97, "beta": 106.64, "gamma": 99.47}, "sites": [["Pd", "2i", -0.0011, 0.5038, 0.1629], ["Pd", "2i", 0.0008, 0.001, 0.6691], ["Pd", "2i", 0.4997, 0.2478, 0.5837], ["Pd", "2i", 0.5002, 0.2467, 0.9173], ["Pt", "1a", 0, 0, 0], ["Au", "1g", 0, 0.5, 0.5], ["Au", "2i", 0.4975, 0.2514, 0.2492]], "relaxed_in": "r²SCAN", "starting_structure": "a calculated one from the Alexandria database"}, "ground_state": {"method": "r²SCAN", "program": "our DFT code", "energy_above_hull_meV_per_atom": 19, "magnetic_order": "ferromagnetic", "kind_of_order_is_decided_in_this_method": false}, "notes_on_the_results": {"notes": ["At Au1, a coarser mesh of k-points changes the gradient by 24%.", "At Au2, a coarser mesh of k-points changes the gradient by 12%.", "By Löwdin's projections in our DFT code, Au1's d orbitals hold 9.71 electrons, and dxy + dx²−y² − (dxz + dyz)/2 − dz² is 0.00, with z along the axis of Vzz; Au2's d orbitals hold 9.70 electrons, and dxy + dx²−y² − (dxz + dyz)/2 − dz² is +0.01, with z along the axis of Vzz. These counts move charge from anions to cations, so they compare only between sites with like neighbours, and to about 0.03 electron. A positive imbalance makes Vzz more positive, but uneven p orbitals, which aren't counted, often outweigh it.", "The gradient at Pd1, Pd2, Pd3, Pd4 and Pt is what is left of large parts that cancel. In our repeats of gradients over 0.3 × 10²¹ V/m² that passed our other checks, our DFT code's and VASP's sizes differed by over a quarter at 3 of 36 sites of Pd.", "The gradient at Au1 and Au2 is less sure than the known error says. Those of linear gold(I) were 11 to 38% too small, and those of square-planar gold(III) up to 1.9 mm/s off, most of all where the measured one is near zero.", "At Pd1, Pd2, Pd3, Pd4 and Pt, a coarser mesh of k-points may change the gradient by up to a quarter, or by 0.04 × 10²¹ V/m² where it is small.", "The remaining notes are on the crystal's structure and ground state.", "The magnetic order is undecided, since the lowest states are too close to rank with confidence. DFT often gives a metal weak moments that the real one lacks, so this one's may not be real.", "The moments vanish in a run with spin–orbit coupling, so the magnetic order that is given may exist only without it."]}, "run_times": {"this_property": ["Our DFT code, r²SCAN single point with electric field gradients (12 atoms, 1,040 k-points, spin-polarised): 4.0 min on 16 vCPUs (Intel Xeon).", "Our DFT code, r²SCAN single point with electric field gradients on a coarser k-mesh as a check (12 atoms, 480 k-points, spin-polarised): 2.0 min on 16 vCPUs (Intel Xeon).", "Our DFT code, r²SCAN single point (12 atoms, 560 k-points, spin-polarised): 4.4 min on 16 vCPUs (Intel Xeon).", "Together these used 2.8 vCPU-hours."]}}